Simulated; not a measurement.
{"formula": "Bi5Nb3O15", "space_group": "Pnc2", "property": "piezoelectric response", "method": {"name": "r²SCAN+rVV10, from the Berry phases and stresses of strained cells, the Born charges and the vibrations at Γ, at 0 K, with the response to a field in r²SCAN", "program": "dft", "known_error": "In our tests of r²SCAN on three crystals like wurtzite, d₃₃ was 2 to 20% from the measured one, and a soft crystal's coefficients, or those whose electrons' and atoms' parts largely cancel, can be much further off."}, "notes": ["The values leave out spin–orbit coupling.", "The remaining notes are on the crystal's structure and ground state.", "The gap in r²SCAN+rVV10 is typically 20 to 30% too narrow, by our tests."], "values": {"largest_longitudinal_e_C_per_m2": null, "largest_longitudinal_d_pC_per_N": null, "largest_shear_d_pC_per_N": null, "size_of_hydrostatic_d_pC_per_N": null, "largest_longitudinal_g_mV_m_per_N": null, "largest_thickness_coupling_k2_percent": null, "largest_shear_thickness_coupling_k2_percent": null, "largest_clamped_film_e31f_C_per_m2": null, "largest_harvesting_figure_GPa": null, "e_C_per_m2": null, "d_pC_per_N": null}, "structure": {"cell": {"a": 21.428, "b": 5.459, "c": 5.53}, "sites": [["Bi", "2a", 0, 0, 0], ["Bi", "4c", 0.257, 0.0097, 0.0581], ["Bi", "4c", 0.3765, 0.5206, 0.0155], ["Nb", "2b", 0.5, 0, 0.0751], ["Nb", "4c", 0.1093, 0.0004, 0.5808], ["O", "2a", 0, 0, 0.6177], ["O", "4c", 0.0904, 0.771, 0.8681], ["O", "4c", 0.0885, 0.2445, 0.853], ["O", "4c", 0.1919, 0.0082, 0.5864], ["O", "4c", 0.3063, 0.7496, 0.3251], ["O", "4c", 0.3084, 0.2444, 0.3134], ["O", "4c", 0.4117, 0.5922, 0.6356], ["O", "4c", 0.4804, 0.2458, 0.3635]], "relaxed_in": "r²SCAN+rVV10", "starting_structure": "a calculated one from the Materials Project"}, "ground_state": {"method": "r²SCAN+rVV10", "program": "dft", "energy_above_hull_meV_per_atom": 14, "magnetic_order": "none"}, "notes_on_the_results": {"notes": ["No reliable coefficients were found. A vibration at Γ is imaginary, at 133i cm⁻¹, so in r²SCAN+rVV10 the crystal would distort, unless zero-point motion or heat holds it. The response to a strain is given only at a minimum. That vibration's kinetic energy is 84% O and 16% Bi. Moving the atoms along the vibration at 133i cm⁻¹ would lower the space group to Pc."]}, "run_times": {"this_property": ["r²SCAN+rVV10 finite-difference Γ-point phonons with their ground state (46 atoms, 24 k-points): 19 min on 16 vCPUs (AMD EPYC).", "r²SCAN DFPT permittivity and Born charges with their ground state (46 atoms, 24 k-points, further k-points of its own for the field's response): 6.2 min on 4 vCPUs (Intel Xeon 6975P-C).", "Together these used 5.4 vCPU-hours."]}}